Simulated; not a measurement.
{"series": "Interstitial O, in a stack of amorphous SiO₂ between W(110) electrodes with 1.8 more O per nm², by its depth", "what_changes": "its depth", "about": "These values are gathered from the members' own records, and the series may have further members that aren't given here. A pair of members is compared in the methods that have both. The methods disagree on it if two put it in opposite orders, each by more than any stated margin, and it's otherwise too close to tell if one is within that margin. Signs are counted likewise. A percentage is null where the mean size is within the margin. Agreement between methods doesn't show that they're right.", "quantities": [{"quantity": "the formation energy at the electrode's Fermi level, with atoms from their elements, in eV", "methods_and_checks": ["Plane-wave PAW DFT, with waves that fade out about a cutoff of 510 eV and end at 561, a shifted 2×2×1 k-mesh and 0.2 eV of Gaussian smearing, extrapolated to none. The meta-GGA r²SCAN relaxed all the atoms, and so did the screened hybrid HSE06 for a defect that was put over 3.5 Å into the oxide. The other values, with the meta-GGA LAK's and the GGA PBEsol's, are single points on r²SCAN's structures. Each functional's last run had a search for lower electronic states, and a free spin unless a note says otherwise. A hybrid gives the oxide the widest gap of these, and is the least suited to the metal. Against 10 measured barriers for electrons, in stacks with stoichiometric interfaces, HSE06 was 1.34 eV off on average (42% of their size), mostly too low. That failed our check, as it did no better between like cases than predicting no change. Against 8 measured barriers for electrons, in stacks with oxidised interfaces, HSE06 was 0.80 eV off on average (25% of their size), mostly too low. That failed our check, as it did no better between like cases than predicting no change. A defect's shift of the barrier had the measured sign in 9 of 9 cases in HSE06, as a median over sites, though 7 of those medians were under 0.1 eV. No formation energy or size of a shift was checked. The members also differ in their sites' own bonding. The cell is neutral, so any charge on the defect comes from the electrodes, whose Fermi level sets it. Every value is for this cell's 8.8 × 10¹³ defects per cm², with no correction to a lone defect. Inside the oxide that density favours smaller charges, lowers a positive defect's levels and raises a negative one's. No value has vibrations or temperature. "], "members": [{"member": "3.6 Å inside the electrode from interface 1", "HSE06": 0.86, "LAK": 0.7, "r²SCAN": 0.41, "PBEsol": 0.21}, {"member": "1.2 Å from the electrode's outer plane at interface 1", "HSE06": -4.01, "LAK": -4.12, "r²SCAN": -4.24, "PBEsol": -4.22}, {"member": "8.6 Å from the electrode's outer plane at interface 2, in the amorphous SiO₂", "note": "Its charge state is −1 in HSE06, LAK and r²SCAN. By a continuum model that is good to about a factor of two, with a charge of −1 its periodic copies raise the formation energy by roughly 0.3 eV, against a lone defect's between the same electrodes.", "HSE06": 1.12, "LAK": 0.66, "r²SCAN": 0.79}, {"member": "2.0 Å from the electrode's outer plane at interface 2", "note": "The barrier's shift is this form's, and not the defect's in general. In r²SCAN another form is 0.03 eV higher, and at this cell's density shifts it by +0.06 eV instead of −0.09.", "HSE06": -3.8, "LAK": -4.06, "r²SCAN": -4.12, "PBEsol": -3.87}], "agreement": {"margin": 0.05, "all methods": {"on_each_member's_sign": {"agree": 4, "disagree": 0}, "on_each_pair's_order": {"agree": 5, "disagree": 0, "too_close_to_tell": 1}}, "LAK against HSE06": {"on_each_member's_sign": {"agree": 4, "disagree": 0}, "on_each_pair's_order": {"agree": 5, "disagree": 0, "too_close_to_tell": 1}, "mean_difference": -0.248, "mean_absolute_difference_as_percent_of_the_mean_size": 10.1, "mean_absolute_difference_in_changes_between_members_as_percent_of_their_mean_size": 5.7}, "r²SCAN against HSE06": {"on_each_member's_sign": {"agree": 4, "disagree": 0}, "on_each_pair's_order": {"agree": 6, "disagree": 0}, "mean_difference": -0.333, "mean_absolute_difference_as_percent_of_the_mean_size": 13.6, "mean_absolute_difference_in_changes_between_members_as_percent_of_their_mean_size": 3.3}, "PBEsol against HSE06": {"on_each_member's_sign": {"agree": 3, "disagree": 0}, "on_each_pair's_order": {"agree": 3, "disagree": 0}, "mean_difference": -0.31, "mean_absolute_difference_as_percent_of_the_mean_size": 10.7, "mean_absolute_difference_in_changes_between_members_as_percent_of_their_mean_size": 11.9}}}, {"quantity": "the shift of the electron barrier at the nearer interface, in eV", "methods_and_checks": ["Plane-wave PAW DFT, with waves that fade out about a cutoff of 510 eV and end at 561, a shifted 2×2×1 k-mesh and 0.2 eV of Gaussian smearing, extrapolated to none. The meta-GGA r²SCAN relaxed all the atoms, and so did the screened hybrid HSE06 for a defect that was put over 3.5 Å into the oxide. The other values, with the meta-GGA LAK's and the GGA PBEsol's, are single points on r²SCAN's structures. Each functional's last run had a search for lower electronic states, and a free spin unless a note says otherwise. A hybrid gives the oxide the widest gap of these, and is the least suited to the metal. Against 10 measured barriers for electrons, in stacks with stoichiometric interfaces, HSE06 was 1.34 eV off on average (42% of their size), mostly too low. That failed our check, as it did no better between like cases than predicting no change. Against 8 measured barriers for electrons, in stacks with oxidised interfaces, HSE06 was 0.80 eV off on average (25% of their size), mostly too low. That failed our check, as it did no better between like cases than predicting no change. A defect's shift of the barrier had the measured sign in 9 of 9 cases in HSE06, as a median over sites, though 7 of those medians were under 0.1 eV. No formation energy or size of a shift was checked. The members also differ in their sites' own bonding. The cell is neutral, so any charge on the defect comes from the electrodes, whose Fermi level sets it. Every value is for this cell's 8.8 × 10¹³ defects per cm², with no correction to a lone defect. Inside the oxide that density favours smaller charges, lowers a positive defect's levels and raises a negative one's. No value has vibrations or temperature. "], "members": [{"member": "3.6 Å inside the electrode from interface 1", "HSE06": 0.05, "LAK": 0.04, "r²SCAN": 0.04, "PBEsol": 0.04}, {"member": "1.2 Å from the electrode's outer plane at interface 1", "HSE06": 0.09, "LAK": 0.09, "r²SCAN": 0.08, "PBEsol": 0.07}, {"member": "2.0 Å from the electrode's outer plane at interface 2", "note": "The barrier's shift is this form's, and not the defect's in general. In r²SCAN another form is 0.03 eV higher, and at this cell's density shifts it by +0.06 eV instead of −0.09.", "HSE06": -0.1, "LAK": -0.1, "r²SCAN": -0.09, "PBEsol": -0.09}], "agreement": {"margin": 0.02, "all methods": {"on_each_member's_sign": {"agree": 3, "disagree": 0}, "on_each_pair's_order": {"agree": 3, "disagree": 0}}, "LAK against HSE06": {"on_each_member's_sign": {"agree": 3, "disagree": 0}, "on_each_pair's_order": {"agree": 3, "disagree": 0}, "mean_difference": -0.00333, "mean_absolute_difference_as_percent_of_the_mean_size": 4.2, "mean_absolute_difference_in_changes_between_members_as_percent_of_their_mean_size": 5.3}, "r²SCAN against HSE06": {"on_each_member's_sign": {"agree": 3, "disagree": 0}, "on_each_pair's_order": {"agree": 3, "disagree": 0}, "mean_difference": -0.00333, "mean_absolute_difference_as_percent_of_the_mean_size": 12.5, "mean_absolute_difference_in_changes_between_members_as_percent_of_their_mean_size": 10.5}, "PBEsol against HSE06": {"on_each_member's_sign": {"agree": 3, "disagree": 0}, "on_each_pair's_order": {"agree": 3, "disagree": 0}, "mean_difference": -0.00667, "mean_absolute_difference_as_percent_of_the_mean_size": 16.7, "mean_absolute_difference_in_changes_between_members_as_percent_of_their_mean_size": 15.8}}}]}